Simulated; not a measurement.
{"formula": "SrCa2Cu", "space_group": "P4/mmm", "property": "orbital make-up of the electronic states", "method": {"name": "r²SCAN, with Löwdin's projections of the states", "program": "our DFT code", "known_error": "In our tests on 61 crystals, our DFT code and VASP agreed within 0.05 eV on a centre and 1 point on a share nine times in ten, but another choice of orbitals often changes a share by 10 to 60% of itself, and typically moves a centre by 0.1 eV, or by 0.3 for an early metal's d and 0.7 for a metal's p."}, "notes": ["Our DFT code projects the states on free atoms' orbitals, made orthogonal by Löwdin's method, and our own script averages over energy, so counts and shares are approximate.", "A shell's centre is the mean energy of the middle 80% of its filled states, over all its element's atoms, and its marks are the means around their 10% and 90% points. Its count includes its share of the bonds, so a formally empty shell has one too.", "Energies are from the Fermi level, and states are counted down to −12 eV. A shell may have gaps between its marks, so its centre is a mean and needn't be a level. Weight in a distant band can pull a mark far out, and the centre too.", "Densities of states are of both spins, and are converged to about 5%, except beside narrow peaks and in dips. Those at the Fermi level are averaged over about 0.1 eV, so beside a steep edge they take in its tail.", "The rest of the states lies in shells that aren't named, such as most elements' outer s, or in no orbital, as between the atoms. Most metals' empty p shells aren't projected on, so their neighbours' counts and shares take in part of that weight.", "The empty d shells of Sr and Ca are projected on for the shares, and not for the counts.", "The d shells of Sr and Ca are wide enough to take in part of the neighbours' states, so their weight at the Fermi level can be too high."], "structure": {"cell": {"a": 3.716, "c": 9.905}, "sites": [["Sr", "1a", 0, 0, 0], ["Ca", "2h", 0.5, 0.5, 0.3299], ["Cu", "1b", 0, 0, 0.5]], "relaxed_in": "r²SCAN", "starting_structure": "a calculated one from the Alexandria database"}, "values": {"filled_shells": {"Cu 3d": {"electrons_per_atom": 9.9, "centre_eV": -2.74, "lower_mark_eV": -2.9, "upper_mark_eV": -2.5}}, "states_at_the_fermi_level_per_eV_per_atom": 0.49, "mean_states_per_eV_per_atom_in_ranges_from_the_fermi_level": {"−1.5 to 0 eV": 0.61, "−0.3 to 0 eV": 0.75, "0 to 0.3 eV": 0.52, "0 to 1.5 eV": 0.96}, "shares_at_the_fermi_level_percent": {"Ca 3d": 45, "Sr 4d": 15, "Cu 3d": 2, "the rest": 37}, "states_at_the_fermi_level_per_eV_per_atom_of_its_element": {"Sr 4d": 0.3, "Ca 3d": 0.44, "Cu 3d": 0.045}}, "ground_state": {"method": "r²SCAN", "program": "our DFT code", "energy_above_hull_meV_per_atom": null, "magnetic_order": "antiferromagnetic"}, "notes_on_the_results": {"notes": ["Within 1.5 eV of the Fermi level the density of states, per eV and atom and averaged over about 0.1 eV, is highest (1.42) at +0.65 eV. Within 1.5 eV of the Fermi level it is lowest (0.44) at −1.25 eV.", "The remaining notes are on the crystal's structure and ground state.", "The spin density's absolute value adds up to 1.26 μB per formula unit, and the moments within atomic spheres, without their signs, to 0.04. Before it's relaxed, this state lies 10.1 meV per atom below the one without spin. DFT often gives a metal weak moments that the real one lacks, so this one's may not be real.", "The energy above the hull has no value, since the competing phases weren't searched for spins that no one atom holds, which could lower them too. The crystal's state without spin lies at least 99 meV per atom above the hull, by our list of measured and predicted phases in the same method, and perhaps much more. Another structure of this formula, one from Alexandria in space group Cmcm, lies 38 meV per atom below the crystal's state without spin."]}, "run_times": {"this_property": ["Our DFT code, r²SCAN single point with density of states, 2 runs (4 atoms, 400 k-points, 2,268-point k-mesh for the density of states, spin-polarised): 2.8 to 3.7 min each on 4 vCPUs (Intel Xeon).", "Our DFT code, r²SCAN single point with density of states, 2 runs (4 atoms, 400 k-points, 2,268-point k-mesh for the density of states, spin-polarised): 81 s to 5.7 min each on 16 vCPUs (Intel Xeon).", "Together these used 2.3 vCPU-hours.", "Of these, the runs added for the analysis of the shells (methods run: r²SCAN) used 1.7 vCPU-hours.", "Of these, the runs added for the analysis of the Fermi level (methods run: r²SCAN) used 36 vCPU-minutes.", "A calculation may also rest on runs that weren't added for it."]}}